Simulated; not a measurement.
{"formula": "MgRuSn2", "space_group": "Cmcm", "property": "orbital make-up of the electronic states", "method": {"name": "r²SCAN, with Löwdin's projections of the states", "program": "our DFT code", "known_error": "In our tests on 61 crystals, our DFT code and VASP agreed within 0.05 eV on a centre and 1 point on a share nine times in ten, but another choice of orbitals often changes a share by 10 to 60% of itself, and typically moves a centre by 0.1 eV, or by 0.3 for an early metal's d and 0.7 for a metal's p."}, "notes": ["Our DFT code projects the states on free atoms' orbitals, made orthogonal by Löwdin's method, and our own script averages over energy, so counts and shares are approximate.", "A shell's centre is the mean energy of the middle 80% of its filled states, over all its element's atoms, and its marks are the means around their 10% and 90% points. Its count includes its share of the bonds, so a formally empty shell has one too.", "Energies are from the Fermi level, and states are counted down to −12 eV, or −17 for Sn 5s and Sn 5p. A shell may have gaps between its marks, so its centre is a mean and needn't be a level. Weight in a distant band can pull a mark far out, and the centre too.", "Densities of states are of both spins, and are converged to about 5%, except beside narrow peaks and in dips. Those at the Fermi level are averaged over about 0.1 eV, so beside a steep edge they take in its tail.", "The rest of the states lies in shells that aren't named, such as most elements' outer s, or in no orbital, as between the atoms. Most metals' empty p shells aren't projected on, so their neighbours' counts and shares take in part of that weight.", "These states are calculated without spin–orbit coupling, which would split Sn 5p."], "caution": "The crystal's structure or ground state is in some doubt; see the notes after the results.", "structure": {"cell": {"a": 3.583, "b": 10.439, "c": 8.488}, "sites": [["Mg", "4c", 0, 0.0563, 0.25], ["Ru", "4c", 0, 0.7728, 0.25], ["Sn", "8f", 0, 0.3628, 0.0382]], "relaxed_in": "r²SCAN", "starting_structure": "a calculated one from the Alexandria database"}, "values": {"filled_shells": {"Ru 4d": {"electrons_per_atom": 7.7, "centre_eV": -2.24, "lower_mark_eV": -4.3, "upper_mark_eV": -0.9}, "Sn 5s": {"electrons_per_atom": 1.4, "centre_eV": -7.8, "lower_mark_eV": -10.4, "upper_mark_eV": -3.3}, "Sn 5p": {"electrons_per_atom": 2.9, "centre_eV": -3.56, "lower_mark_eV": -7.8, "upper_mark_eV": -1.0}}, "states_at_the_fermi_level_per_eV_per_atom": 0.24, "mean_states_per_eV_per_atom_in_ranges_from_the_fermi_level": {"−1.5 to 0 eV": 0.46, "−0.3 to 0 eV": 0.36, "0 to 0.3 eV": 0.24, "0 to 1.5 eV": 0.37}, "shares_at_the_fermi_level_percent": {"Ru 4d": 47, "Sn 5p": 34, "Sn 5s": 6, "the rest": 13}, "states_at_the_fermi_level_per_eV_per_atom_of_its_element": {"Ru 4d": 0.45, "Sn 5s": 0.028, "Sn 5p": 0.16}}, "ground_state": {"method": "r²SCAN", "program": "our DFT code", "energy_above_hull_meV_per_atom": 16, "magnetic_order": "antiferromagnetic"}, "notes_on_the_results": {"notes": ["Within 1.5 eV of the Fermi level the density of states, per eV and atom and averaged over about 0.1 eV, is highest (1.20) at the lower end of that range. Within 1.5 eV of the Fermi level it is lowest (0.22) at +0.10 eV.", "The remaining notes are on the crystal's structure and ground state.", "Only some starts reach its moments, and DFT often gives such a metal moments that the real one lacks, so this one's may not be real."]}, "run_times": {"this_property": ["Our DFT code, r²SCAN single point with density of states (16 atoms, 200 k-points, 1,008-point k-mesh for the density of states, spin-polarised): 2.2 min on 16 vCPUs (AMD EPYC)."]}}